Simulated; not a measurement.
{"formula": "TmNiAl4", "space_group": "Cmcm", "property": "barrier to an atom's migration", "of": {"atom": "Al", "mechanism": "interstitial", "path": "the easiest that leads in all three directions"}, "method": {"name": "r²SCAN in a supercell, on paths from nudged elastic bands in the learned potential PET-OMat", "program": "Our DFT code, with UPET 0.3.1 and ASE 3.30 for the paths", "known_error": ""}, "notes": ["The barrier is the least energy, above the lowest form of one isolated interstitial, at which the hops that were found join into one network in three directions. The energy to make the interstitial, its binding to other defects, and zero-point motion are left out.", "The supercell has 72 atoms and repeats every 11.7 Å, with the crystal's lattice held. The interstitial is neutral, since the crystal is a metal.", "The potential's own figures and the hops' lengths come from structures that the learned potential PET-OMat relaxed and DFT didn't. The potential was trained on PBE.", "Within one search, any second potential only recalculates the energies, with no atom moved, and its figures aren't given here.", "An element's sites are numbered in the order in which the structure lists them.", "The search follows a limited number of forms and hops, and can miss a lower path.", "Fixed settings of the search for hops, unless a run says otherwise: BFGS relaxes the defect's forms to 0.015 eV/Å or for 150 steps, whichever comes first. Each hop is first relaxed halfway along, in up to 5 of the roomiest ways past the atoms in between. Only hops that may bear on a barrier, and a few more, get a band, by one of those ways. Another way gets one only if its middle lies below that band's top, so a lower way can be missed. A band starts with 5 to 9 images between its ends, and has springs of 1 eV/Å² and the improved tangent. FIRE moves it to 0.3 eV/Å or for 25 steps, and then, with its top image climbing and looser limits for the others, to 0.04 eV/Å or for 80 steps. A band that passes a resting place is split there. A top image that hasn't settled is then moved on its own, by BFGS. A hop is given up if its ends relax to other places, if over 0.12 eV/Å is left on its top image, or if an atom jumps over 2.2 Å between images. In a larger cell BFGS relaxes each form and saddle to 0.01 eV/Å or for 110 steps, with a saddle kept from moving along its unstable mode, or along its band if none is found. It counts as lost there if its fastest atom's distance to one of its 4 nearest neighbours changes by over 0.3 Å. Any band still running 120 minutes into the search is stopped, and so is any relaxation at 180 minutes.", "Fixed settings of the denser bands in PET-OMat: up to 12 hops that still have no saddle, and may decide the easiest path or the barrier that was asked for, get such bands from two starts, and keep the lower. Those have 7 to 35 images between their ends, whatever number the run has set, and springs of 5 eV/Å². FIRE moves them whole for up to 250 steps, and only then do their top images climb, by BFGS. They are given up 220 minutes into the search, and in this potential the search's other two limits on time are 180 minutes longer than usual.", "Fixed settings of DFT's correction of a hop: it takes up to 10 quasi-Newton steps, which start from the potential's force constants and move no atom over 0.2 Å. They end once the next is predicted to change the energy by under 0.02 eV, or 0.06 after the last that is allowed, and that change is added. A saddle whose first forces reach 0.15 eV/Å (rms) is also tested by a step off it, if any step is left.", "The remaining notes are on the crystal's structure and ground state.", "Tm is calculated as trivalent, with its 4f electrons held in the core, so their moment and levels are left out. Its PAW file is pslibrary's, regenerated with an added f projector that was set by agreement with VASP."], "caution": "Some of these results are doubtful; see the notes after them.", "structure": {"cell": {"a": 4.009, "b": 15.171, "c": 6.586}, "sites": [["Tm", "4c", 0, 0.3802, 0.25], ["Ni", "4c", 0, 0.7276, 0.25], ["Al", "4a", 0, 0, 0], ["Al", "4c", 0, 0.5758, 0.25], ["Al", "8f", 0, 0.1882, 0.0534]], "relaxed_in": "r²SCAN", "starting_structure": "a calculated one from the Materials Project"}, "values": {"barrier_in_all_three_directions_eV": 2.36, "hops_calculated_in_DFT": [{"between": "form D and form D", "atoms_move_in_step": false, "atoms_move_by_Å": [3.9, 2.79, 1.18, 1.18], "saddle_above_the_lowest_form_eV": 2.36}, {"between": "form C and form D", "atoms_move_by_Å": [3.89, 2.6, 1.18], "saddle_above_the_lowest_form_eV": 2.36}, {"between": "form B and form D", "atoms_move_by_Å": [3.9, 2.72, 1.18, 1.18], "saddle_above_the_lowest_form_eV": 2.36}, {"between": "form A and form C", "atoms_move_by_Å": [4.48, 2.6, 1.24], "saddle_above_the_lowest_form_eV": 2.36}], "energy_above_the_lowest_form_eV": {"form A": 0.0, "form B": 0.16, "form C": 0.2}, "neighbours_of_the_atom_that_moves_farthest": {"at_the_limiting_saddle": "3 Ni at 2.25 to 2.61 Å, 4 Al at 2.40 to 2.71 Å and 1 Tm at 2.49 Å", "nearest_other_atom_there": "Al at 3.18 Å", "nearest_Ni_there_had_they_not_moved": "2.12 to 2.76 Å"}, "by_the_learned_potential_alone": {"barrier_in_all_three_directions_without_size_correction_eV": null, "energies_along_the_limiting_hop_without_size_correction_eV": [0.28, 0.87, 1.86, 2.21, 2.11, 1.6, 0.91, 0.32, 0.85, 0.73, 0.28], "limiting_hop_bows_by_Å": 0.5}}, "ground_state": {"method": "r²SCAN", "program": "our DFT code", "energy_above_hull_meV_per_atom": 1, "magnetic_order_without_4f_moments": "none"}, "notes_on_the_results": {"notes": ["As the potential relaxes it in this supercell, without DFT, the interstitial can rest in several forms. Form A is a pair of Al atoms 2.42 Å apart, in place of one on a site of Al2. Form B, which is 0.22 eV higher, is a pair of Al atoms 2.39 Å apart, in place of one on a site of Al1. Form C, which is 0.25 eV higher, is at (0.00, 0.04, 0.25), with 6 Al at 2.42 to 2.70 Å and 2 Tm at 3.03 Å. Form D, which is 0.28 eV higher, is a pair of Al atoms 2.32 Å apart, in place of one on a site of Al2.", "For the lowest interstitial and 1 of the other forms, DFT's energy is that of a structure which the potential relaxed and DFT didn't, since DFT's forces on it were already small.", "The barrier isn't corrected for the strain between the defect and its periodic copies, which is often worth 0.1 eV. The potential's correction, from a cell of 288 atoms (17.8 Å), wasn't applied, since its energies shift there against each other by up to 0.23 eV, which is more than strain would explain, so the cell's size may matter more than usual. With the larger cell's energies, the potential's own barrier would go from 2.21 to 2.15 eV. No elastic band was run there, and its forms and saddles were only relaxed again, so one of them may have turned into another.", "In the potential, and before any correction for the cell's size, the limiting hop has a resting place on the way, 1.88 eV below the saddle.", "On the potential's interstitial and saddle, r²SCAN found forces of 0.06 eV/Å (rms). Relaxing the saddle in r²SCAN moved atoms by up to 0.07 Å. That took 1 step for the saddle.", "Of 40 candidate hops, the potential has a finished band for 25. The search dropped 12 of the 40 beforehand, for lying over about 5 eV halfway or for sliding to another resting place. With no correction for the cell's size, it has the limiting hop's top at 2.21 eV. The lowest hops that this calculation left to the potential are one from form A to form B, in which 3 atoms move together, by 1.24, 1.18 and 1.10 Å, with its top at 0.23 eV; one from form A to form C, in which 2 atoms move together, by 1.24 and 0.86 Å, at 0.24 eV; one from form B to form C, of 1.18 Å in the bc plane, at 0.25 eV. Those with no finished band include one from form C to form D, in which 3 atoms move, by 4.33, 2.26 and 1.18 Å, whose roughly relaxed middle lies at 0.53 eV.", "The easiest path, which crosses the crystal in the ac plane, takes 0.17 eV, by a calculation that rests partly on structures which only the potential relaxed.", "The potential's own barrier has no value, since the interstitial's forms shift against each other by 0.23 eV between supercells of 72 and 288 atoms. Taken as they stand, its energies give 2.21 eV in this supercell."]}, "run_times": {"this_property": ["The learned potential PET-OMat, relaxations and nudged elastic bands for an interstitial's hops, then single points of the smaller cell in MACE-MPA-0 (73 atoms, at least 25 paths, minima and saddles relaxed again with 289 atoms): 1.9 h on 16 vCPUs (AMD EPYC).", "The learned potential PET-OMat, finite-difference Hessian to precondition DFT's steps, 7 runs (73 atoms): 38 to 48 s each on 4 vCPUs (AMD EPYC), summing to 5.1 min.", "Our DFT code, r²SCAN single point, 12 runs (73 atoms, 48 k-points): 40 s to 3.9 min each on 16 vCPUs, summing to 20 min.", "Together these used 35 vCPU-hours."]}}